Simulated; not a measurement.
{"formula": "Sr6CuAg2", "space_group": "C2/m", "property": "optical response and colour of a metal", "method": {"name": "r²SCAN", "program": "dft", "known_error": "In our tests on 21 metals, its reflectance near 633 nm missed the measured one by 4 percentage points in the median, but by 19 to 28 in copper, TiN and AuAl₂, and in an earlier test by 38 in VN."}, "notes": ["The spectrum is that of independent particles, without local fields or spin–orbit coupling. The free electrons' damping isn't calculated, but taken as 0.1 eV. The transitions between bands are smeared by 0.1 eV, and their lifetimes, which would smooth peaks and dips, are left out.", "A reflectance is a flat surface's at normal incidence, and the colour is that of its mirror reflection in daylight. They and ε are means over polarisations. The film is free-standing and has that mean ε, and the sunlight is AM1.5G. The sphere is far smaller than the wavelength, and a value for a range is a mean over photon energy.", "r²SCAN puts the filled d bands of Ag too high, so any transitions from them begin too low, in a true metal by some tenths of an eV.", "The lowest plasmon is taken as the first energy at which ε₁ rises through zero with an ε₂ under 2, or under 5 if that zero is sharp. The strongest peak of energy loss can lie far higher."], "structure": {"cell": {"a": 14.409, "b": 4.351, "c": 11.358, "beta": 92.91}, "sites": [["Sr", "4i", 0.0871, 0, 0.7565], ["Sr", "4i", 0.36, 0, 0.9166], ["Sr", "4i", 0.3613, 0, 0.5557], ["Cu", "2a", 0, 0, 0], ["Ag", "4i", 0.2451, 0, 0.2817]], "relaxed_in": "r²SCAN", "starting_structure": "a calculated one from the Alexandria database"}, "values": {"unscreened_plasma_energy_of_free_electrons_eV": 2.78, "least_unscreened_plasma_energy_over_polarisations_eV": 2.67, "polarisation_of_plasmon_and_onset": "in the direction in which the crystal conducts best", "lowest_plasmon_eV": 4.47, "interband_onset_eV": null, "width_of_clear_window_above_plasmon_eV": 0.0, "reflectance_percent": {"450 nm": 51, "550 nm": 70, "633 nm": 74, "650 nm": 73}, "permittivity_at_633_nm": {"ε1": -9.5, "ε2": 6.0}, "interband_ε2": {"0.5 eV": 62, "0.75 eV": 46, "1 eV": 33, "1.25 eV": 20, "1.5 eV": 14, "2 eV": 5.4, "3 eV": 3.0, "5 eV": 2.0}, "plasmonic_quality_−ε1/ε2_at_633_nm": 1.6, "colour_CIELAB": {"L*": 87, "a*": -2, "b*": 16, "C*": 16}, "sunlight_absorbed_by_an_opaque_piece_percent": 32, "daylight_through_a_10_nm_film_percent": 59, "width_of_hyperbolic_range_eV": 0.0, "absorption_of_a_small_sphere_in_water_um2_per_um3": {"400 to 700 nm": 61, "700 to 1350 nm": 5.9}, "mean_interband_ε2_from_800_to_2500_nm": 34}, "ground_state": {"method": "r²SCAN", "program": "dft", "energy_above_hull_meV_per_atom": 47, "magnetic_order": "none"}, "notes_on_the_results": {"notes": ["The free electrons' plasma energy is 2.78 eV (3.0 at 44° from a, 2.7 along b and 2.7 at 42° from c). The plasmon is given for light polarised in the direction in which the crystal conducts best. With the transitions between bands, the lowest plasmon lies at 4.47 eV, where that polarisation's ε₁ rises through zero and ε₂, with the free electrons' part, is 1.8.", "Up to 8 eV, the mean ε₂ of the transitions between bands has a local peak of 2.4 at 5.4 eV. For light polarised in the direction in which the crystal conducts best, the ε₂ of the transitions between bands is already over 1 at 0.3 eV, the lowest energy that is looked at, so no onset is given. It is over 1 at the plasmon, so no clear window, in which it would stay under 1, opens there.", "Between 0.5 and 5 eV, a small sphere of it in water absorbs with its most prominent peak at 3.30 eV, where its cross-section for each volume is 94 μm² per μm³ and ε is −2.2 + 2.7i for the polarisation that absorbs most. The sphere's plasmon needs ε₁ near −3.5 and a small ε₂.", "From 5.44 eV to 6.50 eV, ε₁ is negative for one polarisation and positive for another, and that is the widest of several such stretches. But to count as hyperbolic it has to be larger in size than ε₂ in both, and no such range is 0.05 eV wide. Within that stretch it comes nearest at 6.36 eV, where ε is −0.24 + 1.8i along b and 0.33 + 2.3i at 8° from c."]}, "run_times": {"this_property": ["r²SCAN single point with independent-particle optics (9 atoms, 180 k-points, 90-point k-mesh for the optics, 183 bands, k·p interpolation between the k-points): 3.7 min on 4 vCPUs (AMD EPYC)."]}}